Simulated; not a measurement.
{"material": "amorphous Nb₀.₆P₀.₄O₂.₅ on GaN", "family": "amorphous insulators on GaN and silicon carbide", "design": {"channel": "GaN", "host": "Nb", "guest": "P", "share": 0.4, "nitrogen": 0}, "what": "one periodic stack of amorphous Nb₀.₆P₀.₄O₂.₅ and GaN(0001), with two interfaces", "formula": "Ga120Nb18H18N120O84P12", "method": "Quenched from the melt with the learned potential PET-MAD, and partly relaxed in r²SCAN with the channel's inner planes held. The barriers use this stack's line-up, HSE06 edges for the channel, and dielectric-dependent PBE0 edges for the vibrating glass. The channel is two mirrored halves, whose backs are capped with hydrogen and face each other across a gap.", "check_against_measurements": {"summary": "Barriers for holes were compared with 18 photoemission values from three groups, mostly of simple oxides on GaN. A change of insulator within one group's values was 0.63 eV off, against 1.03 eV for predicting no change, but among the metal oxides alone it was hardly better than predicting no change. Barriers for electrons failed the same check (1.6 eV off, no better than no change), and oxynitrides, the interface's own dipole and the other properties are unchecked.", "properties": {"barrier for holes": {"bar": "missed, with an error in a change of 0.63 eV, where 0.5 was allowed and predicting no change gives 1.03", "least_change_taken_as_resolved": "0.65 eV"}}, "failed": {"barrier for electrons": "an error in a change of 1.63 eV, against a bar of 0.50 and 1.60 for predicting no change"}}, "known_limit": "Against 12 measured cases on GaN and SiC, ten of this method's conduction edges were within about 0.8 eV, as often high as low. MgO's was about 3 eV too low, and that of an oxide of Al and Ti 1.5 eV too high. So a change in the barrier for electrons between insulators was no better than predicting none.", "caveats": ["By our own rule, a cell is partly crystallised if its cations' strongest Bragg peak is over half a perfect crystal's. Glassy ones have 0.15 to 0.4 of it, and some lie between.", "The hybrid's gaps of these glasses can miss those of real films by about 2 eV either way. Silica's is 9.9 eV against a measured 8.9 (Afanas'ev and Stesmans, 2000), and MgO's barriers on GaN are 2.3 eV for holes and 0.1 for electrons, against a measured 1.2 and 2.8 (Supardan and colleagues, 2019)."], "quench_ps": 13.8, "partly_crystallised": false, "strongest_bragg_peak_of_the_cations": 0.27, "barriers_ev": {"electrons": 1.496, "holes": 1.112}, "r2scan_gap_at_one_k_point_ev": 2.386, "largest_force_left_ev_angstrom": 0.118, "structure_from_learned_potential": {"lattice_angstrom": [[9.567, 5.524, 0.0], [-9.567, 5.524, 0.0], [0.0, 0.0, 49.153]], "sites_fractional": [["Ga", 0.002, 0.4983, 0.5688], ["Ga", 0.1646, 0.8301, 0.5699], ["Ga", 0.9958, 0.994, 0.5714], ["Ga", 0.1629, 0.3253, 0.5709], ["Ga", 0.3301, 0.6657, 0.5715], ["Ga", 0.3396, 0.1663, 0.5679], ["Ga", 0.4956, 0.4949, 0.5697], ["Ga", 0.6625, 0.8309, 0.5692], ["Ga", 0.4968, 0.9958, 0.5705], ["Ga", 0.6704, 0.3296, 0.5698], ["Ga", 0.8318, 0.6656, 0.5717], ["Ga", 0.8318, 0.1631, 0.5713], ["N", 0.1663, 0.6651, 0.5566], ["N", 0.3319, 0.9969, 0.5568], ["N", 0.1667, 0.1596, 0.5579], ["N", 0.3284, 0.4963, 0.5588], ["N", 0.4971, 0.8295, 0.5573], ["N", 0.5067, 0.3359, 0.5562], ["N", 0.663, 0.6622, 0.5582], ["N", 0.8315, 0.9968, 0.5575], ["N", 0.6651, 0.1603, 0.5577], ["N", 0.8349, 0.5017, 0.5581], ["N", 0.9972, 0.8302, 0.558], ["N", 0.9982, 0.3281, 0.5575], ["Ga", 0.1671, 0.6668, 0.5176], ["Ga", 0.3332, 0.9992, 0.5175], ["Ga", 0.1662, 0.1653, 0.518], ["Ga", 0.3322, 0.4999, 0.5184], ["Ga", 0.4993, 0.8328, 0.5179], ["Ga", 0.5015, 0.3342, 0.5171], ["Ga", 0.6665, 0.666, 0.5181], ["Ga", 0.8334, 0.0, 0.518], ["Ga", 0.6665, 0.1653, 0.518], ["Ga", 0.8337, 0.5009, 0.518], ["Ga", 0.9997, 0.8331, 0.5182], ["Ga", 0.9996, 0.3322, 0.5179], ["N", 0.0, 0.5, 0.505], ["N", 0.1667, 0.8333, 0.505], ["N", 0.0, 0.0, 0.505], ["N", 0.1667, 0.3333, 0.505], ["N", 0.3333, 0.6667, 0.505], ["N", 0.3333, 0.1667, 0.505], ["N", 0.5, 0.5, 0.505], ["N", 0.6667, 0.8333, 0.505], ["N", 0.5, 0.0, 0.505], ["N", 0.6667, 0.3333, 0.505], ["N", 0.8333, 0.6667, 0.505], ["N", 0.8333, 0.1667, 0.505], ["Ga", 0.0, 0.5, 0.4651], ["Ga", 0.1667, 0.8333, 0.4651], ["Ga", 0.0, 0.0, 0.4651], ["Ga", 0.1667, 0.3333, 0.4651], ["Ga", 0.3333, 0.6667, 0.4651], ["Ga", 0.3333, 0.1667, 0.4651], ["Ga", 0.5, 0.5, 0.4651], ["Ga", 0.6667, 0.8333, 0.4651], ["Ga", 0.5, 0.0, 0.4651], ["Ga", 0.6667, 0.3333, 0.4651], ["Ga", 0.8333, 0.6667, 0.4651], ["Ga", 0.8333, 0.1667, 0.4651], ["N", 0.1667, 0.6667, 0.4521], ["N", 0.3333, 1.0, 0.4521], ["N", 0.1667, 0.1667, 0.4521], ["N", 0.3333, 0.5, 0.4521], ["N", 0.5, 0.8333, 0.4521], ["N", 0.5, 0.3333, 0.4521], ["N", 0.6667, 0.6667, 0.4521], ["N", 0.8333, 1.0, 0.4521], ["N", 0.6667, 0.1667, 0.4521], ["N", 0.8333, 0.5, 0.4521], ["N", 0.0, 0.8333, 0.4521], ["N", 1.0, 0.3333, 0.4521], ["Ga", 0.1667, 0.6667, 0.4123], ["Ga", 0.3333, 1.0, 0.4123], ["Ga", 0.1667, 0.1667, 0.4123], ["Ga", 0.3333, 0.5, 0.4123], ["Ga", 0.5, 0.8333, 0.4123], ["Ga", 0.5, 0.3333, 0.4123], ["Ga", 0.6667, 0.6667, 0.4123], ["Ga", 0.8333, 1.0, 0.4123], ["Ga", 0.6667, 0.1667, 0.4123], ["Ga", 0.8333, 0.5, 0.4123], ["Ga", 0.0, 0.8333, 0.4123], ["Ga", 1.0, 0.3333, 0.4123], ["N", 0.0, 0.5, 0.3993], ["N", 0.1667, 0.8333, 0.3993], ["N", 0.0, 0.0, 0.3993], ["N", 0.1667, 0.3333, 0.3993], ["N", 0.3333, 0.6667, 0.3993], ["N", 0.3333, 0.1667, 0.3993], ["N", 0.5, 0.5, 0.3993], ["N", 0.6667, 0.8333, 0.3993], ["N", 0.5, 0.0, 0.3993], ["N", 0.6667, 0.3333, 0.3993], ["N", 0.8333, 0.6667, 0.3993], ["N", 0.8333, 0.1667, 0.3993], ["Ga", 0.0, 0.5, 0.3595], ["Ga", 0.1667, 0.8333, 0.3595], ["Ga", 0.0, 0.0, 0.3595], ["Ga", 0.1667, 0.3333, 0.3595], ["Ga", 0.3333, 0.6667, 0.3595], ["Ga", 0.3333, 0.1667, 0.3595], ["Ga", 0.5, 0.5, 0.3595], ["Ga", 0.6667, 0.8333, 0.3595], ["Ga", 0.5, 0.0, 0.3595], ["Ga", 0.6667, 0.3333, 0.3595], ["Ga", 0.8333, 0.6667, 0.3595], ["Ga", 0.8333, 0.1667, 0.3595], ["N", 0.1667, 0.6667, 0.3464], ["N", 0.3333, 1.0, 0.3464], ["N", 0.1667, 0.1667, 0.3464], ["N", 0.3333, 0.5, 0.3464], ["N", 0.5, 0.8333, 0.3464], ["N", 0.5, 0.3333, 0.3464], ["N", 0.6667, 0.6667, 0.3464], ["N", 0.8333, 1.0, 0.3464], ["N", 0.6667, 0.1667, 0.3464], ["N", 0.8333, 0.5, 0.3464], ["N", 0.0, 0.8333, 0.3464], ["N", 1.0, 0.3333, 0.3464], ["H", 0.3333, 1.0, 0.3257], ["H", 0.1667, 0.1667, 0.3257], ["H", 0.3333, 0.5, 0.3257], ["H", 0.5, 0.8333, 0.3257], ["H", 0.6667, 0.6667, 0.3257], ["H", 0.6667, 0.1667, 0.3257], ["H", 0.8333, 0.5, 0.3257], ["H", 0.0, 0.8333, 0.3257], ["H", 1.0, 0.3333, 0.3257], ["Ga", 0.9965, 0.5022, 0.0021], ["Ga", 0.1678, 0.8326, 0.0017], ["Ga", 0.0131, 0.0037, 0.001], ["Ga", 0.1532, 0.3262, 0.9985], ["Ga", 0.3297, 0.6613, 0.9977], ["Ga", 0.3402, 0.1762, 0.9991], ["Ga", 0.5045, 0.5024, 0.0003], ["Ga", 0.67, 0.8366, 0.0007], ["Ga", 0.4947, 0.9994, 0.9993], ["Ga", 0.6684, 0.3321, 0.0019], ["Ga", 0.8323, 0.6703, 0.9998], ["Ga", 0.8293, 0.1648, 0.0034], ["N", 0.1684, 0.665, 0.0134], ["N", 0.3318, 0.0048, 0.0128], ["N", 0.1724, 0.1734, 0.0129], ["N", 0.3287, 0.4936, 0.0105], ["N", 0.497, 0.8314, 0.0112], ["N", 0.5039, 0.3375, 0.0143], ["N", 0.6667, 0.6697, 0.0137], ["N", 0.842, 0.0015, 0.0133], ["N", 0.6602, 0.1609, 0.014], ["N", 0.8313, 0.5042, 0.0138], ["N", 0.002, 0.8333, 0.0135], ["N", 0.9965, 0.3352, 0.014], ["Ga", 0.1676, 0.6664, 0.053], ["Ga", 0.3336, 0.0016, 0.0526], ["Ga", 0.1682, 0.1682, 0.0527], ["Ga", 0.3326, 0.4989, 0.0517], ["Ga", 0.4991, 0.8329, 0.052], ["Ga", 0.5002, 0.3338, 0.0532], ["Ga", 0.6668, 0.6667, 0.053], ["Ga", 0.8348, 0.9996, 0.0531], ["Ga", 0.6649, 0.1656, 0.0534], ["Ga", 0.8328, 0.5009, 0.0532], ["Ga", 0.0, 0.8331, 0.0531], ["Ga", 0.0006, 0.334, 0.0534], ["N", 0.0, 0.5, 0.0659], ["N", 0.1667, 0.8333, 0.0659], ["N", 0.0, 0.0, 0.0659], ["N", 0.1667, 0.3333, 0.0659], ["N", 0.3333, 0.6667, 0.0659], ["N", 0.3333, 0.1667, 0.0659], ["N", 0.5, 0.5, 0.0659], ["N", 0.6667, 0.8333, 0.0659], ["N", 0.5, 0.0, 0.0659], ["N", 0.6667, 0.3333, 0.0659], ["N", 0.8333, 0.6667, 0.0659], ["N", 0.8333, 0.1667, 0.0659], ["Ga", 0.0, 0.5, 0.1057], ["Ga", 0.1667, 0.8333, 0.1057], ["Ga", 0.0, 0.0, 0.1057], ["Ga", 0.1667, 0.3333, 0.1057], ["Ga", 0.3333, 0.6667, 0.1057], ["Ga", 0.3333, 0.1667, 0.1057], ["Ga", 0.5, 0.5, 0.1057], ["Ga", 0.6667, 0.8333, 0.1057], ["Ga", 0.5, 0.0, 0.1057], ["Ga", 0.6667, 0.3333, 0.1057], ["Ga", 0.8333, 0.6667, 0.1057], ["Ga", 0.8333, 0.1667, 0.1057], ["N", 0.1667, 0.6667, 0.1187], ["N", 0.3333, 1.0, 0.1187], ["N", 0.1667, 0.1667, 0.1187], ["N", 0.3333, 0.5, 0.1187], ["N", 0.5, 0.8333, 0.1187], ["N", 0.5, 0.3333, 0.1187], ["N", 0.6667, 0.6667, 0.1187], ["N", 0.8333, 1.0, 0.1187], ["N", 0.6667, 0.1667, 0.1187], ["N", 0.8333, 0.5, 0.1187], ["N", 0.0, 0.8333, 0.1187], ["N", 1.0, 0.3333, 0.1187], ["Ga", 0.1667, 0.6667, 0.1585], ["Ga", 0.3333, 1.0, 0.1585], ["Ga", 0.1667, 0.1667, 0.1585], ["Ga", 0.3333, 0.5, 0.1585], ["Ga", 0.5, 0.8333, 0.1585], ["Ga", 0.5, 0.3333, 0.1585], ["Ga", 0.6667, 0.6667, 0.1585], ["Ga", 0.8333, 1.0, 0.1585], ["Ga", 0.6667, 0.1667, 0.1585], ["Ga", 0.8333, 0.5, 0.1585], ["Ga", 0.0, 0.8333, 0.1585], ["Ga", 1.0, 0.3333, 0.1585], ["N", 0.0, 0.5, 0.1715], ["N", 0.1667, 0.8333, 0.1715], ["N", 0.0, 0.0, 0.1715], ["N", 0.1667, 0.3333, 0.1715], ["N", 0.3333, 0.6667, 0.1715], ["N", 0.3333, 0.1667, 0.1715], ["N", 0.5, 0.5, 0.1715], ["N", 0.6667, 0.8333, 0.1715], ["N", 0.5, 0.0, 0.1715], ["N", 0.6667, 0.3333, 0.1715], ["N", 0.8333, 0.6667, 0.1715], ["N", 0.8333, 0.1667, 0.1715], ["Ga", 0.0, 0.5, 0.2114], ["Ga", 0.1667, 0.8333, 0.2114], ["Ga", 0.0, 0.0, 0.2114], ["Ga", 0.1667, 0.3333, 0.2114], ["Ga", 0.3333, 0.6667, 0.2114], ["Ga", 0.3333, 0.1667, 0.2114], ["Ga", 0.5, 0.5, 0.2114], ["Ga", 0.6667, 0.8333, 0.2114], ["Ga", 0.5, 0.0, 0.2114], ["Ga", 0.6667, 0.3333, 0.2114], ["Ga", 0.8333, 0.6667, 0.2114], ["Ga", 0.8333, 0.1667, 0.2114], ["N", 0.1667, 0.6667, 0.2244], ["N", 0.3333, 1.0, 0.2244], ["N", 0.1667, 0.1667, 0.2244], ["N", 0.3333, 0.5, 0.2244], ["N", 0.5, 0.8333, 0.2244], ["N", 0.5, 0.3333, 0.2244], ["N", 0.6667, 0.6667, 0.2244], ["N", 0.8333, 1.0, 0.2244], ["N", 0.6667, 0.1667, 0.2244], ["N", 0.8333, 0.5, 0.2244], ["N", 0.0, 0.8333, 0.2244], ["N", 1.0, 0.3333, 0.2244], ["H", 0.3333, 1.0, 0.2451], ["H", 0.1667, 0.1667, 0.2451], ["H", 0.3333, 0.5, 0.2451], ["H", 0.5, 0.8333, 0.2451], ["H", 0.6667, 0.6667, 0.2451], ["H", 0.6667, 0.1667, 0.2451], ["H", 0.8333, 0.5, 0.2451], ["H", 0.0, 0.8333, 0.2451], ["H", 1.0, 0.3333, 0.2451], ["O", 0.9057, 0.0507, 0.9345], ["Nb", 0.6033, 0.5012, 0.7883], ["P", 0.4651, 0.7959, 0.6871], ["O", 0.0678, 0.2642, 0.963], ["O", 0.0276, 0.3212, 0.6516], ["O", 0.0632, 0.8168, 0.7847], ["Nb", 0.133, 0.1431, 0.8451], ["O", 0.2691, 0.0569, 0.7772], ["O", 0.1678, 0.8215, 0.6069], ["O", 0.2701, 0.8531, 0.7564], ["O", 0.7001, 0.8487, 0.9641], ["O", 0.6198, 0.8939, 0.6926], ["O", 0.397, 0.2366, 0.9633], ["Nb", 0.9975, 0.1607, 0.6307], ["O", 0.6777, 0.6915, 0.6596], ["O", 0.9308, 0.0342, 0.83], ["O", 0.1151, 0.0871, 0.6533], ["O", 0.7087, 0.7425, 0.9127], ["Nb", 0.3229, 0.2547, 0.7796], ["O", 0.3083, 0.6218, 0.9601], ["O", 0.5495, 0.5288, 0.8236], ["P", 0.6649, 0.7266, 0.7369], ["O", 0.8344, 0.4451, 0.6486], ["Nb", 0.9144, 0.4538, 0.9303], ["O", 0.5192, 0.3063, 0.7842], ["O", 0.2976, 0.0072, 0.6471], ["O", 0.6935, 0.6444, 0.7589], ["O", 0.4206, 0.2028, 0.603], ["O", 0.4262, 0.8362, 0.6607], ["P", 0.3124, 0.9019, 0.9462], ["O", 0.142, 0.2656, 0.6069], ["O", 0.7577, 0.4597, 0.9208], ["Nb", 0.8243, 0.8356, 0.9408], ["O", 0.9727, 0.5017, 0.9651], ["O", 0.4628, 0.348, 0.9101], ["O", 0.4501, 0.9848, 0.9617], ["O", 0.0317, 0.4925, 0.6055], ["O", 0.4015, 0.461, 0.8651], ["O", 0.2224, 0.2337, 0.8112], ["Nb", 0.2943, 0.3102, 0.8935], ["O", 0.2991, 0.1408, 0.6881], ["O", 0.1527, 0.6557, 0.6531], ["Nb", 0.0233, 0.4861, 0.642], ["O", 0.2327, 0.2388, 0.7466], ["O", 0.5217, 0.7078, 0.7413], ["O", 0.4553, 0.6466, 0.6828], ["O", 0.8516, 0.715, 0.9631], ["O", 0.4552, 0.4489, 0.6074], ["O", 0.9169, 0.2794, 0.9251], ["Nb", 0.5555, 0.3721, 0.945], ["O", 0.2984, 0.7457, 0.8515], ["O", 0.0863, 0.5686, 0.9131], ["P", 0.4433, 0.556, 0.8403], ["P", 0.7013, 0.3184, 0.6352], ["O", 0.0948, 0.6058, 0.8054], ["O", 0.6583, 0.8204, 0.6076], ["O", 0.4434, 0.6889, 0.9033], ["O", 0.8612, 0.7821, 0.8177], ["O", 0.3224, 0.8185, 0.9232], ["O", 0.9532, 0.9706, 0.6092], ["O", 0.418, 0.4545, 0.7758], ["O", 0.0162, 0.8971, 0.9217], ["O", 0.5793, 0.9963, 0.7514], ["Nb", 0.3179, 0.8341, 0.6271], ["O", 0.1131, 0.2553, 0.8689], ["O", 0.1827, 0.3389, 0.6956], ["O", 0.1885, 0.8112, 0.9648], ["P", 0.1384, 0.0217, 0.9351], ["Nb", 0.7891, 0.8165, 0.6286], ["O", 0.6507, 0.9634, 0.8875], ["O", 0.2453, 0.4309, 0.9131], ["Nb", 0.8248, 0.001, 0.6972], ["P", 0.2615, 0.1107, 0.6576], ["O", 0.8606, 0.1532, 0.6083], ["O", 0.9442, 0.6265, 0.847], ["Nb", 0.1859, 0.1993, 0.7093], ["O", 0.6448, 0.1871, 0.6499], ["O", 0.4641, 0.9691, 0.6071], ["Nb", 0.2828, 0.7016, 0.8178], ["O", 0.2893, 0.8871, 0.8075], ["O", 0.2754, 0.0096, 0.9324], ["O", 0.8189, 0.6894, 0.6093], ["O", 0.7332, 0.3217, 0.6045], ["O", 0.1029, 0.0205, 0.9655], ["O", 0.287, 0.1737, 0.8665], ["O", 0.1826, 0.1583, 0.9202], ["P", 0.2211, 0.9005, 0.7816], ["O", 0.8495, 0.984, 0.6564], ["O", 0.6733, 0.3245, 0.9647], ["P", 0.4547, 0.3263, 0.6214], ["P", 0.927, 0.185, 0.9475], ["O", 0.5035, 0.4486, 0.6802], ["Nb", 0.6199, 0.7981, 0.8838], ["P", 0.9004, 0.8888, 0.8405], ["O", 0.4266, 0.7697, 0.7882], ["P", 0.5702, 0.5995, 0.6818], ["O", 0.6006, 0.3861, 0.6348], ["O", 0.7772, 0.5126, 0.7969], ["O", 0.05, 0.9367, 0.8523], ["O", 0.5277, 0.7098, 0.8484], ["O", 0.7929, 0.8333, 0.8631], ["O", 0.3259, 0.6902, 0.6083], ["Nb", 0.2787, 0.6129, 0.923], ["O", 0.0111, 0.0386, 0.7067], ["O", 0.5566, 0.517, 0.9634], ["O", 0.6613, 0.6515, 0.709], ["O", 0.7803, 0.8761, 0.7332], ["Nb", 0.9489, 0.6531, 0.8128], ["O", 0.849, 0.1623, 0.7026], ["O", 0.8047, 0.1522, 0.9666], ["Nb", 0.4401, 0.8317, 0.7522], ["O", 0.3477, 0.2661, 0.6446], ["O", 0.3211, 0.5347, 0.8229], ["O", 0.3754, 0.7854, 0.7109]]}, "structure_after_r2scan": {"lattice_angstrom": [[9.567, 5.524, 0.0], [-9.567, 5.524, 0.0], [0.0, 0.0, 49.153]], "sites_fractional": [["Ga", 0.0015, 0.4988, 0.5693], ["Ga", 0.1641, 0.8308, 0.5701], ["Ga", 0.9955, 0.9954, 0.5718], ["Ga", 0.1624, 0.3261, 0.5713], ["Ga", 0.3298, 0.667, 0.5721], ["Ga", 0.339, 0.1672, 0.5685], ["Ga", 0.4955, 0.496, 0.57], ["Ga", 0.6626, 0.8321, 0.5691], ["Ga", 0.4965, 0.9965, 0.5709], ["Ga", 0.6697, 0.3305, 0.5698], ["Ga", 0.8312, 0.667, 0.572], ["Ga", 0.8318, 0.1641, 0.5716], ["N", 0.1661, 0.6657, 0.5568], ["N", 0.3318, 0.9984, 0.557], ["N", 0.1666, 0.1607, 0.5581], ["N", 0.3283, 0.4974, 0.5591], ["N", 0.4966, 0.8303, 0.5574], ["N", 0.5059, 0.3366, 0.5564], ["N", 0.6625, 0.663, 0.5582], ["N", 0.8316, 0.998, 0.5575], ["N", 0.665, 0.1614, 0.5579], ["N", 0.8345, 0.5026, 0.5583], ["N", 0.9967, 0.8312, 0.5581], ["N", 0.9983, 0.3291, 0.5576], ["Ga", 0.1672, 0.6669, 0.5178], ["Ga", 0.3332, 0.9994, 0.5178], ["Ga", 0.1661, 0.1654, 0.5182], ["Ga", 0.3321, 0.5001, 0.5186], ["Ga", 0.4991, 0.8329, 0.518], ["Ga", 0.5014, 0.3343, 0.5173], ["Ga", 0.6665, 0.6661, 0.5182], ["Ga", 0.8335, 0.0003, 0.5181], ["Ga", 0.6665, 0.1653, 0.5182], ["Ga", 0.8338, 0.5012, 0.5183], ["Ga", 0.9996, 0.8333, 0.5184], ["Ga", 0.9997, 0.3323, 0.5181], ["N", 0.0, 0.5, 0.505], ["N", 0.1667, 0.8333, 0.505], ["N", 0.0, 0.0, 0.505], ["N", 0.1667, 0.3333, 0.505], ["N", 0.3333, 0.6667, 0.505], ["N", 0.3333, 0.1667, 0.505], ["N", 0.5, 0.5, 0.505], ["N", 0.6667, 0.8333, 0.505], ["N", 0.5, 0.0, 0.505], ["N", 0.6667, 0.3333, 0.505], ["N", 0.8333, 0.6667, 0.505], ["N", 0.8333, 0.1667, 0.505], ["Ga", 0.0, 0.5, 0.4651], ["Ga", 0.1667, 0.8333, 0.4651], ["Ga", 0.0, 0.0, 0.4651], ["Ga", 0.1667, 0.3333, 0.4651], ["Ga", 0.3333, 0.6667, 0.4651], ["Ga", 0.3333, 0.1667, 0.4651], ["Ga", 0.5, 0.5, 0.4651], ["Ga", 0.6667, 0.8333, 0.4651], ["Ga", 0.5, 0.0, 0.4651], ["Ga", 0.6667, 0.3333, 0.4651], ["Ga", 0.8333, 0.6667, 0.4651], ["Ga", 0.8333, 0.1667, 0.4651], ["N", 0.1667, 0.6667, 0.4521], ["N", 0.3333, 1.0, 0.4521], ["N", 0.1667, 0.1667, 0.4521], ["N", 0.3333, 0.5, 0.4521], ["N", 0.5, 0.8333, 0.4521], ["N", 0.5, 0.3333, 0.4521], ["N", 0.6667, 0.6667, 0.4521], ["N", 0.8333, 1.0, 0.4521], ["N", 0.6667, 0.1667, 0.4521], ["N", 0.8333, 0.5, 0.4521], ["N", 0.0, 0.8333, 0.4521], ["N", 1.0, 0.3333, 0.4521], ["Ga", 0.1667, 0.6667, 0.4123], ["Ga", 0.3333, 1.0, 0.4123], ["Ga", 0.1667, 0.1667, 0.4123], ["Ga", 0.3333, 0.5, 0.4123], ["Ga", 0.5, 0.8333, 0.4123], ["Ga", 0.5, 0.3333, 0.4123], ["Ga", 0.6667, 0.6667, 0.4123], ["Ga", 0.8333, 1.0, 0.4123], ["Ga", 0.6667, 0.1667, 0.4123], ["Ga", 0.8333, 0.5, 0.4123], ["Ga", 0.0, 0.8333, 0.4123], ["Ga", 1.0, 0.3333, 0.4123], ["N", 0.0, 0.5, 0.3993], ["N", 0.1667, 0.8333, 0.3993], ["N", 0.0, 0.0, 0.3993], ["N", 0.1667, 0.3333, 0.3993], ["N", 0.3333, 0.6667, 0.3993], ["N", 0.3333, 0.1667, 0.3993], ["N", 0.5, 0.5, 0.3993], ["N", 0.6667, 0.8333, 0.3993], ["N", 0.5, 0.0, 0.3993], ["N", 0.6667, 0.3333, 0.3993], ["N", 0.8333, 0.6667, 0.3993], ["N", 0.8333, 0.1667, 0.3993], ["Ga", 0.0, 0.5, 0.3595], ["Ga", 0.1667, 0.8333, 0.3595], ["Ga", 0.0, 0.0, 0.3595], ["Ga", 0.1667, 0.3333, 0.3595], ["Ga", 0.3333, 0.6667, 0.3595], ["Ga", 0.3333, 0.1667, 0.3595], ["Ga", 0.5, 0.5, 0.3595], ["Ga", 0.6667, 0.8333, 0.3595], ["Ga", 0.5, 0.0, 0.3595], ["Ga", 0.6667, 0.3333, 0.3595], ["Ga", 0.8333, 0.6667, 0.3595], ["Ga", 0.8333, 0.1667, 0.3595], ["N", 0.1667, 0.6667, 0.3464], ["N", 0.3333, 1.0, 0.3464], ["N", 0.1667, 0.1667, 0.3464], ["N", 0.3333, 0.5, 0.3464], ["N", 0.5, 0.8333, 0.3464], ["N", 0.5, 0.3333, 0.3464], ["N", 0.6667, 0.6667, 0.3464], ["N", 0.8333, 1.0, 0.3464], ["N", 0.6667, 0.1667, 0.3464], ["N", 0.8333, 0.5, 0.3464], ["N", 0.0, 0.8333, 0.3464], ["N", 1.0, 0.3333, 0.3464], ["H", 0.3333, 1.0, 0.3257], ["H", 0.1667, 0.1667, 0.3257], ["H", 0.3333, 0.5, 0.3257], ["H", 0.5, 0.8333, 0.3257], ["H", 0.6667, 0.6667, 0.3257], ["H", 0.6667, 0.1667, 0.3257], ["H", 0.8333, 0.5, 0.3257], ["H", 0.0, 0.8333, 0.3257], ["H", 1.0, 0.3333, 0.3257], ["Ga", 0.9976, 0.5028, 0.0017], ["Ga", 0.1692, 0.8338, 0.0015], ["Ga", 0.015, 0.0048, 0.0005], ["Ga", 0.1545, 0.3273, 0.9985], ["Ga", 0.3301, 0.6615, 0.9974], ["Ga", 0.341, 0.177, 0.9989], ["Ga", 0.5058, 0.5031, 0.0001], ["Ga", 0.6711, 0.8375, 0.0002], ["Ga", 0.4954, 0.0, 0.9991], ["Ga", 0.6691, 0.3329, 0.0017], ["Ga", 0.8336, 0.6717, 0.9994], ["Ga", 0.8306, 0.1658, 0.0033], ["N", 0.1693, 0.6659, 0.0133], ["N", 0.3333, 0.0058, 0.0129], ["N", 0.1734, 0.1743, 0.013], ["N", 0.3302, 0.4946, 0.0106], ["N", 0.4979, 0.832, 0.0111], ["N", 0.5051, 0.3384, 0.0144], ["N", 0.6681, 0.671, 0.0136], ["N", 0.8432, 0.0023, 0.0131], ["N", 0.6612, 0.1614, 0.014], ["N", 0.8326, 0.5055, 0.0136], ["N", 0.0035, 0.8345, 0.0134], ["N", 0.9975, 0.3361, 0.0141], ["Ga", 0.1676, 0.6665, 0.0528], ["Ga", 0.3337, 0.0017, 0.0525], ["Ga", 0.1683, 0.1683, 0.0526], ["Ga", 0.3327, 0.4989, 0.0516], ["Ga", 0.4992, 0.8329, 0.0518], ["Ga", 0.5003, 0.3339, 0.0531], ["Ga", 0.6671, 0.6669, 0.0528], ["Ga", 0.835, 0.9996, 0.0529], ["Ga", 0.6649, 0.1656, 0.0533], ["Ga", 0.8329, 0.5012, 0.053], ["Ga", 0.0001, 0.8332, 0.0529], ["Ga", 0.0006, 0.3342, 0.0533], ["N", 0.0, 0.5, 0.0659], ["N", 0.1667, 0.8333, 0.0659], ["N", 0.0, 0.0, 0.0659], ["N", 0.1667, 0.3333, 0.0659], ["N", 0.3333, 0.6667, 0.0659], ["N", 0.3333, 0.1667, 0.0659], ["N", 0.5, 0.5, 0.0659], ["N", 0.6667, 0.8333, 0.0659], ["N", 0.5, 0.0, 0.0659], ["N", 0.6667, 0.3333, 0.0659], ["N", 0.8333, 0.6667, 0.0659], ["N", 0.8333, 0.1667, 0.0659], ["Ga", 0.0, 0.5, 0.1057], ["Ga", 0.1667, 0.8333, 0.1057], ["Ga", 0.0, 0.0, 0.1057], ["Ga", 0.1667, 0.3333, 0.1057], ["Ga", 0.3333, 0.6667, 0.1057], ["Ga", 0.3333, 0.1667, 0.1057], ["Ga", 0.5, 0.5, 0.1057], ["Ga", 0.6667, 0.8333, 0.1057], ["Ga", 0.5, 0.0, 0.1057], ["Ga", 0.6667, 0.3333, 0.1057], ["Ga", 0.8333, 0.6667, 0.1057], ["Ga", 0.8333, 0.1667, 0.1057], ["N", 0.1667, 0.6667, 0.1187], ["N", 0.3333, 1.0, 0.1187], ["N", 0.1667, 0.1667, 0.1187], ["N", 0.3333, 0.5, 0.1187], ["N", 0.5, 0.8333, 0.1187], ["N", 0.5, 0.3333, 0.1187], ["N", 0.6667, 0.6667, 0.1187], ["N", 0.8333, 1.0, 0.1187], ["N", 0.6667, 0.1667, 0.1187], ["N", 0.8333, 0.5, 0.1187], ["N", 0.0, 0.8333, 0.1187], ["N", 1.0, 0.3333, 0.1187], ["Ga", 0.1667, 0.6667, 0.1585], ["Ga", 0.3333, 1.0, 0.1585], ["Ga", 0.1667, 0.1667, 0.1585], ["Ga", 0.3333, 0.5, 0.1585], ["Ga", 0.5, 0.8333, 0.1585], ["Ga", 0.5, 0.3333, 0.1585], ["Ga", 0.6667, 0.6667, 0.1585], ["Ga", 0.8333, 1.0, 0.1585], ["Ga", 0.6667, 0.1667, 0.1585], ["Ga", 0.8333, 0.5, 0.1585], ["Ga", 0.0, 0.8333, 0.1585], ["Ga", 1.0, 0.3333, 0.1585], ["N", 0.0, 0.5, 0.1715], ["N", 0.1667, 0.8333, 0.1715], ["N", 0.0, 0.0, 0.1715], ["N", 0.1667, 0.3333, 0.1715], ["N", 0.3333, 0.6667, 0.1715], ["N", 0.3333, 0.1667, 0.1715], ["N", 0.5, 0.5, 0.1715], ["N", 0.6667, 0.8333, 0.1715], ["N", 0.5, 0.0, 0.1715], ["N", 0.6667, 0.3333, 0.1715], ["N", 0.8333, 0.6667, 0.1715], ["N", 0.8333, 0.1667, 0.1715], ["Ga", 0.0, 0.5, 0.2114], ["Ga", 0.1667, 0.8333, 0.2114], ["Ga", 0.0, 0.0, 0.2114], ["Ga", 0.1667, 0.3333, 0.2114], ["Ga", 0.3333, 0.6667, 0.2114], ["Ga", 0.3333, 0.1667, 0.2114], ["Ga", 0.5, 0.5, 0.2114], ["Ga", 0.6667, 0.8333, 0.2114], ["Ga", 0.5, 0.0, 0.2114], ["Ga", 0.6667, 0.3333, 0.2114], ["Ga", 0.8333, 0.6667, 0.2114], ["Ga", 0.8333, 0.1667, 0.2114], ["N", 0.1667, 0.6667, 0.2244], ["N", 0.3333, 1.0, 0.2244], ["N", 0.1667, 0.1667, 0.2244], ["N", 0.3333, 0.5, 0.2244], ["N", 0.5, 0.8333, 0.2244], ["N", 0.5, 0.3333, 0.2244], ["N", 0.6667, 0.6667, 0.2244], ["N", 0.8333, 1.0, 0.2244], ["N", 0.6667, 0.1667, 0.2244], ["N", 0.8333, 0.5, 0.2244], ["N", 0.0, 0.8333, 0.2244], ["N", 1.0, 0.3333, 0.2244], ["H", 0.3333, 1.0, 0.2451], ["H", 0.1667, 0.1667, 0.2451], ["H", 0.3333, 0.5, 0.2451], ["H", 0.5, 0.8333, 0.2451], ["H", 0.6667, 0.6667, 0.2451], ["H", 0.6667, 0.1667, 0.2451], ["H", 0.8333, 0.5, 0.2451], ["H", 0.0, 0.8333, 0.2451], ["H", 1.0, 0.3333, 0.2451], ["O", 0.9085, 0.0521, 0.9349], ["Nb", 0.6149, 0.5237, 0.7881], ["P", 0.4592, 0.8094, 0.6888], ["O", 0.0701, 0.2656, 0.9632], ["O", 0.0325, 0.3258, 0.6523], ["O", 0.0921, 0.8622, 0.796], ["Nb", 0.132, 0.1655, 0.8436], ["O", 0.3169, 0.0833, 0.7876], ["O", 0.1654, 0.8224, 0.607], ["O", 0.271, 0.8659, 0.7636], ["O", 0.6996, 0.8485, 0.9636], ["O", 0.6138, 0.912, 0.6932], ["O", 0.3998, 0.2363, 0.9634], ["Nb", 0.9959, 0.1648, 0.6311], ["O", 0.6638, 0.695, 0.658], ["O", 0.935, 0.0616, 0.8282], ["O", 0.1127, 0.0926, 0.6538], ["O", 0.7127, 0.7492, 0.9113], ["Nb", 0.3397, 0.27, 0.7804], ["O", 0.3056, 0.6209, 0.9602], ["O", 0.5538, 0.5434, 0.8238], ["P", 0.6653, 0.7436, 0.7367], ["O", 0.8321, 0.443, 0.649], ["Nb", 0.9145, 0.4539, 0.93], ["O", 0.5417, 0.3328, 0.7841], ["O", 0.2933, 0.013, 0.646], ["O", 0.7006, 0.6608, 0.7574], ["O", 0.4178, 0.2066, 0.6037], ["O", 0.4138, 0.8438, 0.6624], ["P", 0.3131, 0.9029, 0.946], ["O", 0.1415, 0.268, 0.6072], ["O", 0.757, 0.4607, 0.9212], ["Nb", 0.8249, 0.8375, 0.9402], ["O", 0.9736, 0.4979, 0.9648], ["O", 0.4631, 0.346, 0.9103], ["O", 0.4505, 0.9846, 0.9617], ["O", 0.0284, 0.4927, 0.6058], ["O", 0.4187, 0.4732, 0.8668], ["O", 0.2298, 0.2536, 0.8106], ["Nb", 0.299, 0.3151, 0.8929], ["O", 0.2975, 0.1412, 0.6881], ["O", 0.1473, 0.6584, 0.6531], ["Nb", 0.022, 0.4876, 0.6424], ["O", 0.2414, 0.2153, 0.7481], ["O", 0.5176, 0.7114, 0.7412], ["O", 0.452, 0.6611, 0.6841], ["O", 0.8525, 0.7176, 0.9629], ["O", 0.4599, 0.4547, 0.6079], ["O", 0.9204, 0.2802, 0.9249], ["Nb", 0.5581, 0.3727, 0.9448], ["O", 0.2745, 0.715, 0.8574], ["O", 0.0849, 0.5702, 0.9131], ["P", 0.4481, 0.5642, 0.8416], ["P", 0.6978, 0.318, 0.6357], ["O", 0.0889, 0.6184, 0.81], ["O", 0.659, 0.8283, 0.6072], ["O", 0.4456, 0.6898, 0.9044], ["O", 0.8531, 0.8031, 0.8182], ["O", 0.3231, 0.8199, 0.923], ["O", 0.9533, 0.975, 0.6092], ["O", 0.424, 0.466, 0.7754], ["O", 0.0181, 0.8993, 0.9221], ["O", 0.5714, 0.9858, 0.7582], ["Nb", 0.3159, 0.8372, 0.6274], ["O", 0.1224, 0.2805, 0.8682], ["O", 0.1802, 0.3351, 0.7002], ["O", 0.1893, 0.8133, 0.9647], ["P", 0.1414, 0.0255, 0.9349], ["Nb", 0.7871, 0.8216, 0.6286], ["O", 0.6365, 0.9689, 0.8914], ["O", 0.2457, 0.4322, 0.9135], ["Nb", 0.8206, 0.0084, 0.6971], ["P", 0.259, 0.1156, 0.6577], ["O", 0.8593, 0.1581, 0.6086], ["O", 0.9369, 0.6547, 0.851], ["Nb", 0.1816, 0.1897, 0.7109], ["O", 0.6433, 0.1853, 0.6498], ["O", 0.4623, 0.9715, 0.6073], ["Nb", 0.2731, 0.6932, 0.8227], ["O", 0.3134, 0.8912, 0.8148], ["O", 0.2772, 0.0112, 0.9322], ["O", 0.8163, 0.6935, 0.6093], ["O", 0.7272, 0.3254, 0.605], ["O", 0.1089, 0.0262, 0.9655], ["O", 0.2819, 0.1814, 0.8656], ["O", 0.1844, 0.1606, 0.9197], ["P", 0.2484, 0.9242, 0.7904], ["O", 0.847, 0.9882, 0.6563], ["O", 0.675, 0.3243, 0.9648], ["P", 0.4536, 0.3301, 0.6223], ["P", 0.9299, 0.1872, 0.9475], ["O", 0.5021, 0.4632, 0.683], ["Nb", 0.6176, 0.8101, 0.8845], ["P", 0.8975, 0.9155, 0.8398], ["O", 0.4048, 0.743, 0.7897], ["P", 0.5666, 0.6141, 0.6823], ["O", 0.5962, 0.3843, 0.6368], ["O", 0.7886, 0.5446, 0.7985], ["O", 0.0436, 0.9587, 0.8524], ["O", 0.5223, 0.7198, 0.849], ["O", 0.7904, 0.8732, 0.8623], ["O", 0.326, 0.6932, 0.609], ["Nb", 0.2784, 0.6129, 0.9229], ["O", 0.0036, 0.0358, 0.7071], ["O", 0.557, 0.5161, 0.9634], ["O", 0.673, 0.6866, 0.7071], ["O", 0.774, 0.8967, 0.7348], ["Nb", 0.9542, 0.6815, 0.8168], ["O", 0.8537, 0.1731, 0.7019], ["O", 0.8075, 0.1545, 0.9666], ["Nb", 0.4277, 0.825, 0.7557], ["O", 0.3454, 0.2732, 0.6453], ["O", 0.3164, 0.5296, 0.8259], ["O", 0.3705, 0.7977, 0.713]]}, "definitions": "The barrier for holes is the channel's valence edge less the insulator's, and that for electrons is the insulator's conduction edge less the channel's. By our own rule, the glass's valence edge passes over one filled level for every 20 anions, which in oxides usually puts it 0.2 to 0.7 eV under the highest, and with nitrogen can put it further. Its conduction edge passes over up to as many empty levels that are spread over fewer than ten atoms.", "run_times": ["r²SCAN and HSE06 on the channel's crystal (4 atoms): 11 s on 16 vCPUs (Intel Xeon).", "melt, quench and vibrations of the glass with PET-MAD, 6 runs (105 atoms): 1,366 to 2,475 s each on 4 vCPUs (AMD EPYC).", "r²SCAN relaxation of the glass in the DFT code, 6 runs (105 atoms): 176 to 1,262 s each on 16 vCPUs (AMD EPYC, Intel Xeon).", "levels of the glass in the DFT code, once with HSE06 and twice with dielectric-dependent PBE0, 6 runs (105 atoms): 277 to 709 s each on 16 vCPUs (AMD EPYC, Intel Xeon).", "melt and quench of the insulator on the channel with PET-MAD, 10 runs (282 atoms): 1,297 to 1,551 s each on 16 vCPUs (AMD EPYC).", "r²SCAN relaxation of the stack in the DFT code, 10 runs (372 atoms): 467 to 1,531 s each on 16 vCPUs (Intel Xeon)."]}